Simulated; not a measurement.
{"formula": "NiP2TeO8", "space_group": "P2_1/m", "property": "lattice thermal conductivity", "of": {"temperature_K": 300}, "method": {"name": "harmonic phonons by finite displacements in r²SCAN+U", "program": "Our DFT code for the forces and phonopy 4.13 for the interpolation, with our own scripts for the force constants and sums", "known_error": "In our tests of r²SCAN, 11 of 136 crystals with a measured structure had an imaginary mode, and in 7 crystals whose lowest mode was at 20i to 73i cm⁻¹, VASP's lay within 9 cm⁻¹ of it."}, "notes": ["Its magnetic state has less symmetry than its space group, as has any distortion that comes with it, which can split modes, and where it makes two kinds of one named point, the softer is listed.", "The values leave out spin–orbit coupling.", "The remaining notes are on the crystal's structure and ground state.", "In our tests on oxides of divalent Mn or Ni, the gap in r²SCAN with a U was mostly too narrow, by up to 1.8 eV.", "r²SCAN+U can choose the wrong magnetic order, or give one to a crystal that really has none."], "caution": "Some of these results are doubtful; see the notes after them.", "values": {"conductivity_W_per_m_K": null}, "structure": {"cell": {"a": 4.78, "b": 6.36, "c": 9.7, "beta": 99.82}, "sites": [["Ni", "2e", 0.155, 0.25, 0.2175], ["P", "2e", 0.7419, 0.25, 0.4068], ["P", "2e", 0.8329, 0.25, 0.8921], ["Te", "2e", 0.2864, 0.25, 0.6808], ["O", "2e", 0.1446, 0.25, 0.8519], ["O", "2e", 0.4232, 0.25, 0.3981], ["O", "2e", 0.8715, 0.25, 0.5628], ["O", "2e", 0.8782, 0.25, 0.0478], ["O", "4f", 0.1449, 0.5661, 0.6731], ["O", "4f", 0.3308, 0.5575, 0.1779]], "relaxed_in": "r²SCAN+U (U = 2.4 eV on Ni)", "starting_structure": "a calculated one from the Materials Project"}, "ground_state": {"method": "r²SCAN+U", "program": "our DFT code", "energy_above_hull_meV_per_atom": 48, "magnetic_order": "antiferromagnetic"}, "notes_on_the_results": {"notes": ["No conductivity was calculated, since the Boltzmann equation needs every phonon to be real.", "There are imaginary modes at 2 of the 8 wavevectors that were calculated. The lowest calculated mode is 68i cm⁻¹ at Γ. It has 61% of its kinetic energy on O and 39% on Ni. O moves furthest. So the crystal would distort at 0 K, unless zero-point motion prevents it. Heat can make such a structure stable, which harmonic phonons can't show.", "The remaining notes are on the crystal's structure and ground state.", "The crystal's relaxation moved far from the starting structure."]}, "run_times": {"this_property": ["Our DFT code, r²SCAN+U single point, 334 runs (spin-polarised): from 22 s (48 atoms, 16 k-points) to 2.8 min (96 atoms, 8 k-points) on 16 vCPUs, summing to 6.0 h.", "Our DFT code, PBEsol+U single point, 2 runs (48 atoms, spin-polarised): 20 s (20 k-points) and 52 s (72 k-points) on 16 vCPUs (AMD EPYC).", "Our DFT code, PBEsol+U relaxation (48 atoms, 20 k-points, spin-polarised, 8 steps): 28 s on 16 vCPUs (AMD EPYC).", "Our DFT code, PBEsol+U single point with band energies, 2 runs (48 atoms, 72 k-points, spin-polarised): 1.7 min (bands at 102 k-points) and 3.3 min (bands at 120 k-points) on 16 vCPUs.", "Our DFT code, PBEsol+U DFPT permittivity and Born charges with their ground state (48 atoms, 16 k-points, 128-point k-mesh for the field's response in a reduced basis, spin-polarised): 18 min on 32 vCPUs (Intel Xeon).", "phonopy, phonon spectrum and thermal properties from given force constants (24 atoms): 11 s on 4 vCPUs (AMD EPYC).", "phonopy, phonon density of states from given force constants (24 atoms): 4 s on 4 vCPUs (AMD EPYC).", "Together these used 108 vCPU-hours."]}}